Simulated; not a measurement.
{"formula": "Ag5UCl12", "space_group": "P-1", "property": "plasma frequency and Fermi velocity", "method": {"name": "r²SCAN+rVV10", "program": "The DFT code and BoltzTraP2 26.3.1", "known_error": "In our tests on 28 metals, its plasma frequencies missed the measured ones by 13% in the median and were mostly too high, most of all in the magnets Fe and FeSn, at 1.7 and 2.6 times the measured."}, "notes": ["BoltzTraP2 interpolated the bands from 1891 irreducible k-points. The sums over the Fermi surface are at 300 K, without spin–orbit coupling. The plasma frequency is Drude's, unscreened. All electrons are taken to have one mean free path λ, which isn't calculated. Correlations that make electrons heavier are left out.", "In reality an actinide's 5f bands are much changed by spin–orbit coupling and by correlation, which are left out, so these figures are only a rough guide wherever those bands reach the Fermi level.", "These are the figures of the magnetic order that is given, and can change much with that order.", "The remaining notes are on the crystal's structure and ground state.", "A partly filled 5f shell has several states in r²SCAN, and a calculation can end in one that is up to 0.1 eV per atom above the lowest, with another gap and another ranking of the magnetic orders. In our tests against measurement, r²SCAN bound uranium's fluorides and chlorides too strongly, by 0.06 to 0.24 eV per atom, and most at its highest valences.", "The ground state's moments on uranium are the spins alone, without the orbital moments that spin–orbit coupling brings. The real moments on uranium, and their order, may be quite different, or they may vanish.", "r²SCAN puts the filled 5f levels of uranium too high and the empty ones too low, which can close a gap, and then makes its magnetic order unreliable.", "Without a U, r²SCAN+rVV10 can turn an insulating oxide or halide with moments into a metal.", "r²SCAN+rVV10 can give a metal moments that are too large, or that the real one lacks, and can choose the wrong order."], "caution": "Some of these results are doubtful; see the notes after them.", "structure": {"cell": {"a": 6.475, "b": 6.391, "c": 12.459, "alpha": 86.77, "beta": 101.5, "gamma": 117.7}, "sites": [["Ag", "1a", 0, 0, 0], ["Ag", "2i", 0.2619, 0.0055, 0.7434], ["Ag", "2i", 0.3335, 0.6532, 0.9971], ["U", "1f", 0.5, 0, 0.5], ["Cl", "2i", 0.0153, 0.3037, 0.1267], ["Cl", "2i", 0.1362, 0.9979, 0.3806], ["Cl", "2i", 0.2344, 0.6814, 0.6152], ["Cl", "2i", 0.3145, 0.3519, 0.8675], ["Cl", "2i", 0.3486, 0.9732, 0.1215], ["Cl", "2i", 0.451, 0.6662, 0.3796]], "relaxed_in": "r²SCAN+rVV10", "starting_structure": "a calculated one from the Alexandria database"}, "values": {"plasma_frequency_eV": 0.34, "rms_fermi_velocity_1e5_m_per_s": 0.89, "resistivity_times_mean_free_path_1e-16_ohm_m2": 435, "lowest_plasma_frequency_eV": 0.15, "highest_plasma_frequency_eV": 0.53, "resistivity_times_mean_free_path_along_best_axis_1e-16_ohm_m2": 196, "resistivity_times_mean_free_path_along_worst_axis_1e-16_ohm_m2": null, "spin_polarisation_of_current_percent": -81}, "ground_state": {"method": "r²SCAN+rVV10", "program": "dft", "energy_above_hull_meV_per_atom": 21, "magnetic_order": "ferromagnetic", "kind_of_order_is_decided_in_this_method": false}, "notes_on_the_results": {"notes": ["The plasma frequency is 0.53 eV at 7° from [1−10], 0.20 at 12° from the normal to the ab plane and 0.15 at 10° from [110], with a root mean square of 0.34.", "The resistivity times λ is 196 × 10⁻¹⁶ Ω m² at 6° from [1−10], 877 at 10° from the normal to the ab plane and 1500 at 7° from [110], with a harmonic mean of 435. A product of over 999 isn't given as a value, since it is only rough, and the k-mesh's noise can make it far too low.", "The mean plasma frequency is 0.10 eV for the majority spin and 0.32 eV for the minority spin, which add in squares. In these sums the two spins have 0.01 and 0.12 states per eV and atom, with root-mean-square velocities of 0.84 and 0.90 × 10⁵ m/s. With one relaxation time, the current's spin polarisation is 81%, in favour of the minority spin.", "A plasma frequency under 0.2 eV may be mostly the k-mesh's noise.", "In this method it has few carriers, whose number rests on a slight overlap of the bands, so these figures are only rough.", "The remaining notes are on the crystal's structure and ground state.", "The magnetic order is undecided, since the lowest states are too close to rank with confidence."]}, "run_times": {"this_property": ["r²SCAN+rVV10 single point with band energies, 13 runs (18 atoms, 224 k-points, spin-polarised): from 71 s (bands at 316 k-points) to 5.5 min (bands at 315 k-points) on 16 vCPUs, summing to 39 min.", "BoltzTraP2, band interpolation and Boltzmann transport, 4 runs (18 atoms, 7 bands): from 4 s (99 irreducible k-points) to 15 s (1,891 irreducible k-points) on 4 vCPUs (AMD EPYC), summing to 29 s.", "Together these used 10 vCPU-hours."]}}